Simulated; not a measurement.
{"formula": "LuAl2", "space_group": "Fd-3m", "property": "relaxed structure and ground state", "method": {"name": "r²SCANh", "program": "dft", "in_general": "The crystal is relaxed with density functional theory in a plane-wave PAW code, using r²SCANh, a hybrid of r²SCAN with a tenth of exact exchange, with spin. DFT starts from a learned potential's guess (PET-MAD or PET-OMat) where that lies near the starting structure, and from the starting structure too where the guess goes far. A few collinear magnetic orders are tried wherever a moment survives, and the relaxation keeps the starting symmetry unless such an order lowers it. All this is at 0 K, for perfectly ordered crystals, without zero-point energy, spin–orbit coupling, a Hubbard U or long-range dispersion forces. Here r²SCAN relaxes each crystal first and searches its magnetic orders. r²SCANh then relaxes it again on a coarser k-mesh, and its energy is corrected to the usual mesh by the change that r²SCAN shows between the two. That leaves an error of about 2 meV per atom in an insulator, and up to 20 in a metal. Where both functionals give a crystal no moments and a gap of over 0.15 eV, and r²SCAN shows that the coarser mesh displaces its structure, that is corrected in the same way."}, "notes": ["r²SCANh began from r²SCAN's result, and ran on a coarser k-mesh. Its energy is corrected to the usual mesh by the change that r²SCAN shows between the two, which in a metal leaves it uncertain by 5 to 20 meV per atom."], "structure": {"origin_choice": 2, "cell": {"a": 7.71}, "sites": [["Lu", "8a", 0.125, 0.125, 0.125], ["Al", "16d", 0.5, 0.5, 0.5]], "relaxed_in": "r²SCANh", "starting_structure": "a calculated one from the Materials Project", "before_relaxation": {"space_group": "Fd-3m", "origin_choice": 2, "cell": {"a": 7.712}, "sites": [["Lu", "8a", 0.125, 0.125, 0.125], ["Al", "16d", 0.5, 0.5, 0.5]]}}, "values": {"volume_Å3_per_atom": 19.09, "density_g_per_cm3": 6.64, "formation_energy_eV_per_atom": -0.552, "band_gap_eV": 0.0, "magnetic_order": "none"}, "notes_on_the_results": {"notes": ["Relaxed LuAl₂: space group Fd-3m, 6 atoms in the primitive cell, 19.09 Å³ per atom, 6.64 g/cm³", "Neighbours: Lu has 12 Al at 3.20 Å and 4 Lu at 3.34 Å. Al has 6 Al at 2.73 Å and 6 Lu at 3.20 Å [icosahedron].", "Formation energy: −0.552 eV per atom, from hcp Lu (space group P6_3/mmc, ferromagnetic in the lowest state that our search found in r²SCANh, unlike the real metal) and fcc Al (space group Fm-3m).", "Magnetism: no moments. No lower state with moments came from a search in r²SCAN.", "r²SCAN had relaxed the crystal to 19.04 Å³ per atom.", "Band gap (r²SCANh): none, so it is a metal."]}, "run_times": {"this_calculation": ["r²SCAN single point, 11 runs (6 atoms): from 4 s (5×5×5 k-mesh) to 9 s (8×8×8 k-mesh, light settings) on 4 vCPUs, summing to 71 s.", "r²SCAN single point, 3 runs (12 atoms, spin-polarised, light settings): from 4 s (256 k-points) to 10 s (216 k-points) on 16 vCPUs (AMD EPYC), summing to 22 s.", "r²SCAN relaxation (6 atoms, 7×7×7 k-mesh, 4 steps): 9 s on 4 vCPUs (AMD EPYC).", "r²SCANh relaxation (6 atoms, 5×5×5 k-mesh, 3 steps): 24 s on 16 vCPUs (AMD EPYC).", "Together these used 18 vCPU-minutes."]}}